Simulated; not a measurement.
{"film": "amorphous Ga–Zn oxide (Ga:Zn = 5:1)", "defect": "an oxygen vacancy", "method": "Plane-wave PAW DFT in VASP 6.6.1, with the potentials In_d, Ga_d_GW, Zn, O and H, at 450 eV, in a periodic amorphous cell of about 72 metal atoms, made self-consistent at the one k-point (¼, ¼, ¼). Each run begins with a rough one in PBEsol, which in a charged cell gives a BRMIX warning, as it starts from neutral atoms. Every run is a single point at a structure that r²SCAN relaxed in our DFT code, in a cell that a learned potential had quenched. A defect's structure is a minimum from a search about one site. It needn't be the lowest there, nor its charge the stable one. The cell has one defect for about 100 O, and a uniform background cancels any charge. Its O are matched to the perfect film's by the least movement, which also names any vacant site, and a distance from the defect is from the nearest of that site and its H. The O K edge is the absorption of X-rays by one O's 1s electron, in the dipole approximation, as the mean of three polarisations. The cell is made self-consistent, without spin, with a whole 1s electron or half of one taken from that O and from the cell, in the meta-GGA r²SCAN or LAK. With that density held, the empty levels are found at four special k-points. A line's energy is its level, plus the cost in total energy of the whole hole in the same functional, plus one constant for each method, which puts crystalline ZnO's highest peak at 537.6 eV, the median of seven published spectra, which span 1.1 eV. Lines are Gaussians, 1 eV wide at half height, and there are no vibrations or excitations of a second electron. Everything is for 528 to 548 eV. The edge is where the cross-section first reaches 0.25 Mb, the mean energy is weighted by it, and a peak is a maximum that stands out by 3% of the highest. An initial-state shift is the depth of r²SCAN's 1s level with no hole, less the mean in the perfect cell. For that, the levels of the half of the atoms that lie furthest from the defect are aligned with the perfect cell's. The O is the hydroxyl's, or at a vacancy the one within 4 Å whose level the vacancy changes most, up or down. It's compared with the O at the same site of the perfect film. A film's spectrum would be the mean over all its O. The initial-state shifts aren't corrected for the charged defect's periodic images or background. In, Ga and Zn count as bonded to O within 2.65, 2.35 and 2.5 Å, and to H within 2.45, 2.2 and 2.25, and H to O within 1.3.", "film's_making": "The film is modelled by 8 cubic, periodic and stoichiometric cells of 174 atoms, with no surface and no hydrogen of their own. A learned potential cooled each from a melt, at 10 K/ps from 1,900 to 700 K, at no pressure. r²SCAN relaxed the cells to zero pressure, though a cube keeps a shear stress of about 1 GPa, and aged them: it put a vacancy (neutral, and +2) or a proton at each O, or a hydride beside each metal atom, relaxed, undid that and relaxed again, and kept any form that was over 0.04 eV lower with no O–O or metal–metal bond. A wider search can still find lower ones. A sputtered or ALD film isn't made so, and its structure may differ.", "known_errors": "At three sites in r²SCAN with a whole hole, a 3×3×3 mesh in place of the four k-points changed the cross-section by 1% on average, and moved the edge and peaks by at most 0.1 eV, though a faint peak can come or go. No larger cell was tried, and no second code has repeated a spectrum.", "lab_check": "Six measured peaks of crystalline β-Ga₂O₃, In₂O₃ and Mg(OH)₂ were compared with our nearest ones. On the scale that we had fixed beforehand, from the highest peaks of ZnO and MgO, r²SCAN's with a whole hole were 1.0 eV off on average, or 30% of the peaks' spacing, which misses our bar of 15%. That matched different peaks of MgO, so after seeing the spectra we set the scale here on ZnO alone. On it the miss is 0.5 eV (15%) with a whole hole in either functional, which is no fresh test. Half a hole does as well on the oxides, but gives no separate first peak in the hydroxide. The heights weren't checked, and we found no measured spectrum of a film like these or of a defect.", "series": "O K edges: oxygen vacancies in amorphous Ga–Zn oxide (Ga:Zn = 5:1)", "cell": {"name": "cell 2, site 108", "atoms_with_no_defect": "Ga60 Zn12 O102", "side_Å": 12.89, "film's_density_g/cm³": 5.2}, "charge": "+2", "metals_about_the_vacant_site_in_the_perfect_film": "Ga3Zn", "atoms_within_4_Å_of_the_defect_or_described_below,_by_their_numbers_in_this_cell,_xyz_in_Å": "the vacant site: 0.00 0.00 0.00; Ga 8: -0.91 0.42 -1.64; O 85: -0.47 1.93 -0.70; Zn 67: 2.14 -0.87 0.49; O 133: 0.80 -2.19 -0.40; Ga 51: -0.23 2.09 1.12; O 157: -2.31 -0.27 -0.60; Ga 20: -2.14 -0.58 1.25; O 119: -1.50 0.97 1.97; O 89: 1.54 1.81 1.52; O 135: 1.50 -0.75 2.30; O 123: -1.03 -1.90 1.89; O 104: -0.74 -1.39 -2.52; O 142: 2.92 -0.06 -1.09; Ga 38: -0.35 -3.14 0.70; Ga 42: 0.64 -2.61 -2.17; O 153: -0.94 1.03 -3.36; Ga 12: 0.28 -1.72 3.25; Ga 10: 2.24 0.72 3.15", "about_this_form": ["A wider search in r²SCAN has since found a lower form at this site and charge."], "O": "atom 104", "is": "the most changed O within 4 Å", "neighbours_(and_how_many_O_each_metal_has)": "Ga at 1.85 Å (4 O), Ga at 1.87 Å (4 O), Ga at 2.03 Å (4 O)", "from_the_defect_Å": 2.97, "in_the_perfect_film": "Ga at 1.77 Å (4 O), Ga at 1.79 Å (4 O)", "moved_from_there_Å": 1.01, "initial-state_shift_in_r²SCAN_eV": 0.71, "of_which_the_change_from_the_perfect_film_eV": 1.63, "absorption_in_the_perfect_film": {"cross-section_in_Mb_at_every_0.5_eV_from_528_eV": {"r²SCAN, whole hole": "0.00 0.00 0.00 0.00 0.00 0.03 0.11 0.23 0.37 0.56 0.73 0.87 0.96 0.85 0.75 0.78 0.79 0.80 0.79 0.74 0.71 0.68 0.63 0.55 0.48 0.44 0.40 0.41 0.46 0.45 0.42 0.37 0.31 0.27 0.29 0.32 0.35 0.36 0.35 0.35 0.36", "r²SCAN, half a hole": "0.00 0.00 0.00 0.00 0.01 0.04 0.09 0.18 0.30 0.45 0.57 0.72 0.85 0.86 0.85 0.89 0.94 0.93 0.86 0.84 0.96 1.03 0.90 0.74 0.65 0.55 0.51 0.57 0.61 0.59 0.55 0.45 0.36 0.34 0.35 0.37 0.39 0.39 0.39 0.40 0.40", "LAK, whole hole": "0.00 0.00 0.00 0.00 0.00 0.04 0.12 0.22 0.37 0.59 0.74 0.87 0.93 0.79 0.73 0.79 0.81 0.81 0.78 0.73 0.70 0.67 0.61 0.53 0.46 0.43 0.39 0.39 0.42 0.41 0.37 0.35 0.30 0.27 0.29 0.32 0.34 0.35 0.33 0.34 0.35"}, "peaks_in_eV_(and_Mb)": {"r²SCAN, whole hole": "534.0 (0.96), 536.6 (0.80), 542.2 (0.47)", "r²SCAN, half a hole": "536.2 (0.94), 538.4 (1.03), 542.0 (0.61)", "LAK, whole hole": "533.9 (0.93), 536.4 (0.81), 542.1 (0.42)"}, "edge_eV": {"r²SCAN, whole hole": 531.59, "r²SCAN, half a hole": 531.81, "LAK, whole hole": 531.62}, "mean_energy_eV": {"r²SCAN, whole hole": 538.36, "r²SCAN, half a hole": 538.79, "LAK, whole hole": 538.28}}, "absorption_with_the_defect": {"cross-section_in_Mb_at_every_0.5_eV_from_528_eV": {"r²SCAN, whole hole": "0.00 0.00 0.00 0.00 0.00 0.00 0.01 0.08 0.19 0.57 1.08 1.01 0.81 0.73 0.73 0.73 0.66 0.69 0.79 0.77 0.66 0.59 0.58 0.56 0.51 0.51 0.53 0.52 0.51 0.58 0.62 0.57 0.50 0.50 0.56 0.58 0.51 0.41 0.34 0.32 0.30", "r²SCAN, half a hole": "0.00 0.00 0.00 0.00 0.00 0.00 0.02 0.08 0.20 0.48 0.83 0.94 0.88 0.80 0.82 0.81 0.76 0.82 0.89 0.89 0.79 0.71 0.71 0.69 0.64 0.64 0.63 0.59 0.62 0.71 0.74 0.66 0.61 0.66 0.76 0.73 0.59 0.47 0.42 0.38 0.36", "LAK, whole hole": "0.00 0.00 0.00 0.00 0.00 0.00 0.03 0.10 0.27 0.79 1.05 0.85 0.74 0.70 0.71 0.68 0.62 0.69 0.79 0.73 0.63 0.56 0.55 0.51 0.49 0.51 0.53 0.50 0.49 0.55 0.58 0.55 0.51 0.52 0.55 0.56 0.49 0.39 0.33 0.31 0.29"}, "peaks_in_eV_(and_Mb)": {"r²SCAN, whole hole": "533.1 (1.12), 537.1 (0.80), 541.0 (0.54), 542.9 (0.62), 545.4 (0.58)", "r²SCAN, half a hole": "533.5 (0.94), 535.2 (0.83), 537.3 (0.90), 542.9 (0.74), 545.2 (0.77)", "LAK, whole hole": "532.9 (1.06), 537.0 (0.79), 540.9 (0.53), 542.9 (0.58), 545.3 (0.56)"}, "edge_eV": {"r²SCAN, whole hole": 532.13, "r²SCAN, half a hole": 532.13, "LAK, whole hole": 531.97}, "mean_energy_eV": {"r²SCAN, whole hole": 539.03, "r²SCAN, half a hole": 539.4, "LAK, whole hole": 538.96}}, "change_from_the_perfect_film_eV": {"edge": {"r²SCAN, whole hole": 0.55, "r²SCAN, half a hole": 0.32, "LAK, whole hole": 0.35}, "mean energy": {"r²SCAN, whole hole": 0.67, "r²SCAN, half a hole": 0.62, "LAK, whole hole": 0.68}}, "run_times": ["r²SCAN ground state, with core levels and field gradients, in VASP, 2 runs (173 to 174 atoms): 493 to 684 s each on 16 vCPUs (AMD EPYC, Intel Xeon).", "r²SCAN single point with a core hole, and its absorption at that density, in VASP, 2 runs (173 to 174 atoms): 1,698 to 1,935 s each on 16 vCPUs (AMD EPYC, Intel Xeon).", "r²SCAN single point with half a core hole, and its absorption at that density, in VASP, 2 runs (173 to 174 atoms): 1,382 to 2,573 s each on 16 vCPUs (AMD EPYC, Intel Xeon).", "LAK single point with a core hole, and its absorption at that density, in VASP, 2 runs (173 to 174 atoms): 1,997 to 2,541 s each on 16 vCPUs (AMD EPYC).", "LAK ground state, with core levels and field gradients, in VASP, 2 runs (173 to 174 atoms): 748 to 869 s each on 16 vCPUs (AMD EPYC, Intel Xeon)."]}